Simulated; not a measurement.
{"formula": "BaMoO4", "space_group": "I4_1/a", "property": "the electronic and static permittivities, Born charges and optical vibrations at Γ", "method": {"name": "the dielectric response, starting from the crystal as relaxed in B3LYP", "program": "our DFT code", "run_in": "B3LYP", "as_run": ["Our DFT code calculated the response to a field and the vibrations at Γ by perturbation theory in B3LYP, for the relaxed crystal. The force constants come from a coarser k-mesh than usual, and are corrected by the change that r²SCAN shows between the two."], "by_quantity": ["birefringence: B3LYP, of the electrons alone, at long wavelengths; in size", "refractive index: B3LYP, of the electrons alone, at long wavelengths"], "in_general": "Perturbation theory gives the electronic permittivity and, except in most magnets, the Born charges. Where it can't take the ground state's functional, another stands in. Harmonic vibrations give the ions' part. Against measurements, r²SCAN's electronic permittivity was typically 5% off (HSE06's 2%), at worst 31% high or 66% low, and the top frequency 3%. Across 120 crystals, r²SCAN's static permittivity was typically 4% off below 20, and 21% above. Our DFT code gives the electrons' response and force constants. A repeat uses VASP. Our own scripts take slopes where runs give only forces or Berry phases, impose symmetry and sum rules, find the modes, and apply Gonze and Lee's formulas."}, "notes": ["Our DFT code calculated the response to a field and the vibrations at Γ by perturbation theory in B3LYP, for the relaxed crystal. The force constants come from a coarser k-mesh than usual, and are corrected by the change that r²SCAN shows between the two."], "values": {"electronic_permittivity": 3.16, "static_permittivity": 9.7, "refractive_index": 1.777, "birefringence": 0.011, "lowest_optical_vibration_at_Γ_in_cm⁻¹": 81, "highest_vibration_at_Γ_without_the_longitudinal_shift_in_cm⁻¹": 912, "highest_vibration_at_Γ_with_the_longitudinal_shift_in_cm⁻¹": 913}, "structure": {"origin_choice": 2, "cell": {"a": 5.682, "c": 12.956}, "sites": [["Ba", "4a", 0, 0.25, 0.125], ["Mo", "4b", 0, 0.25, 0.625], ["O", "16f", 0.1161, 0.0183, 0.701]], "relaxed_in": "B3LYP", "starting_structure": "a measured one from the Crystallography Open Database"}, "notes_on_the_results": {"notes": ["Electronic permittivity ε∞, with the ions held: 3.17 in the plane of a and b and 3.13 along c, with a mean of 3.16. Well below the gap and above the vibrations, the mean gives a refractive index of 1.777, and the birefringence is 0.011, with the lower index for a field along c.", "Born charges in e, as means over directions: Ba +2.99, Mo +4.08, O −1.77 (principal values −3.33, −1.11 and −0.86).", "Static permittivity, with the ions free and the cell held: 10.3 in the plane of a and b and 8.55 along c, with a mean of 9.73. Of the 6.57 that the ions add to the mean, 3.33 comes from the vibration at 102 cm⁻¹ (kinetic energy 45% O, 40% Ba and 15% Mo), 1.35 from that at 111 cm⁻¹ (54% Ba, 30% Mo and 16% O) and 0.71 from that at 131 cm⁻¹ (75% O, 14% Ba and 11% Mo). The polar vibrations' mean frequency, weighted by what each adds and taken over inverse squares, is 118 cm⁻¹.", "Optical vibrations at Γ, without the longitudinal shift, run from 81 to 912 cm⁻¹, and number 33. The lowest one's kinetic energy is 79% Ba, 10% Mo and 10% O, and the highest one's 100% O. With the field that a long polar wave brings, the highest frequency in any direction is 913 cm⁻¹, and that vibration's kinetic energy is 79% O and 21% Mo."]}, "run_times": {"this_calculation": ["Our DFT code, B3LYP DFPT Γ-point phonons with their ground state (12 atoms, 16 k-points): 9.7 min on 16 vCPUs (Intel Xeon).", "Our DFT code, r²SCAN DFPT Γ-point phonons with their ground state (12 atoms, 16 k-points): 2.8 min on 4 vCPUs (Intel Xeon).", "Our DFT code, r²SCAN DFPT Γ-point phonons with their ground state (12 atoms, 4×4×4 k-mesh): 1.9 min on 16 vCPUs (Intel Xeon).", "Our DFT code, B3LYP single point (12 atoms, 16 k-points): 30 s on 16 vCPUs (Intel Xeon).", "Our DFT code, B3LYP DFPT permittivity and Born charges with their ground state (12 atoms, 16 k-points): 6.8 min on 16 vCPUs (Intel Xeon).", "Together these used 5.2 vCPU-hours."]}}